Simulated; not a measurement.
{"formula": "Ag2BiV3S6", "space_group": "P-62m", "property": "band gap", "method": {"name": "HSE06, without phonons or spin–orbit coupling", "program": "dft", "known_error": "In our tests HSE06 left no gap in two magnets that are measured to have one of about 1 eV or more."}, "notes": ["The calculation keeps the crystal's symmetry, so it could miss a gap that needs orbitals or charges to order, or atoms to pair.", "The remaining notes are on the crystal's structure and ground state.", "Without a U, r²SCAN can turn an insulating sulfide or selenide with moments into a metal, as r²SCAN did GaV₄S₈ in our tests, though most such metals had no gap in HSE06 either.", "r²SCAN can give a metal moments that are too large, or that the real one lacks, and can choose the wrong order."], "caution": "The crystal's structure or ground state is in some doubt; see the notes after the results.", "structure": {"cell": {"a": 5.518, "c": 8.306}, "sites": [["Ag", "2c", "1/3", "2/3", 0], ["Bi", "1a", 0, 0, 0], ["V", "3g", 0.3409, 0, 0.5], ["S", "2e", 0, 0, 0.331], ["S", "4h", "1/3", "2/3", 0.322]], "relaxed_in": "r²SCAN", "starting_structure": "a calculated one, made by putting other elements into a structure from the Materials Project or the Crystallography Open Database and relaxing it with the learned potential PET-OMat"}, "values": {"band_gap_eV": 0.0, "sizes_of_the_largest_moments_within_atomic_spheres_μB": {"V": 1.21, "S": 0.12}}, "ground_state": {"method": "r²SCAN", "program": "dft", "energy_above_hull_meV_per_atom": 72, "band_gap_eV": 0.0, "band_gap_with_spin_orbit_eV": 0.0, "magnetic_order": "antiferromagnetic"}, "notes_on_the_results": {"notes": ["The remaining notes are on the crystal's structure and ground state.", "In its magnetic order, a distortion shifts atoms by up to 0.07 Å, which is averaged out in the structure that is given."]}, "run_times": {"this_property": ["HSE06 single point with band energies, 2 runs (24 atoms, 40 k-points, bands at 7 k-points, spin-polarised): 1.9 to 2.3 min each on 32 vCPUs (AMD EPYC).", "PBEsol+U single point, 3 runs (24 atoms, 8 k-points, spin-polarised): 13 to 17 s each on 4 vCPUs (AMD EPYC), summing to 45 s.", "PBEsol+U search for the lowest filling of the orbitals (24 atoms, 8 k-points, spin-polarised, light settings): 2.5 min on 4 vCPUs (AMD EPYC).", "PBEsol+U single point (24 atoms, 8 k-points, spin-polarised): 51 s on 4 vCPUs (AMD EPYC).", "Together these used 2.5 vCPU-hours."]}}